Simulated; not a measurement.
{"formula": "Y8Ag2Ga", "space_group": "C2/m", "property": "Bader charges", "method": {"name": "r²SCAN, with Bader's analysis of the density", "program": "our DFT code", "known_error": "In our tests on over 100 crystals, our DFT code's and VASP's mean charges of an element differed by 0.01 e in the median, and by about 0.3 e at most, in perchlorates, where our DFT code's match a calculation with all the electrons."}, "notes": ["Sites are numbered by element in the order of the structure's list, and are given only where an element's atoms differ by 0.05 e or more.", "A Bader charge is not an oxidation state: in a salt it's usually smaller, and in an alloy it also counts how the atoms share the space.", "Our own script averages the atoms' charges, and gives any maximum of the density on a bond between two like atoms of a non-metal or metalloid to those atoms.", "Electrons between the atoms, as in an electride, count as an atom's unless the density has a maximum there."], "caution": "The crystal's structure or ground state is in some doubt; see the notes after the results.", "structure": {"cell": {"a": 17.831, "b": 5.228, "c": 6.918, "beta": 107.41}, "sites": [["Y", "4i", 0.0918, 0, 0.4536], ["Y", "4i", 0.1679, 0, 0.9783], ["Y", "4i", 0.3024, 0, 0.6833], ["Y", "4i", 0.4707, 0, 0.2163], ["Ag", "4i", 0.3174, 0, 0.2814], ["Ga", "2a", 0, 0, 0]], "relaxed_in": "r²SCAN", "starting_structure": "a calculated one from the Alexandria database"}, "values": {"mean_charges_e": {"Y": 1.06, "Ag": -2.82, "Ga": -2.87}, "charges_of_unlike_sites_e": {"Y1": 0.8, "Y2": 1.25, "Y3": 1.09, "Y4": 1.11}, "mean_basin_volumes_Å3": {"Y": 22.7, "Ag": 41.5, "Ga": 43.4}}, "ground_state": {"method": "r²SCAN", "program": "our DFT code", "energy_above_hull_meV_per_atom": 35, "magnetic_order": "ferromagnetic", "kind_of_order_is_decided_in_this_method": false}, "notes_on_the_results": {"notes": ["The remaining notes are on the crystal's structure and ground state.", "DFT often gives a metal weak moments that the real one lacks, so this one's may not be real."]}, "run_times": {"this_property": ["Our DFT code, r²SCAN single point with Bader charges (11 atoms, 315 k-points, spin-polarised): 61 s on 16 vCPUs (AMD EPYC)."]}}